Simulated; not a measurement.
{"formula": "C17H17FO2", "space_group": "P-1", "property": "band gap under pressure", "method": {"name": "r²SCAN+rVV10, from cells of slightly less and more volume with the shape and atoms relaxed, at 0 K", "program": "dft", "known_error": "In our tests of r²SCAN on nine mostly stiff crystals without moments, the gap's dE/d ln V was on average 1.0 eV from the measured one and its dE/dP 7 meV per GPa, though a soft crystal's error per GPa can be many times that."}, "notes": ["Its molecules, chains or layers are only weakly bound to one another, so the modulus, and any slope per GPa, is rough.", "The remaining notes are on the crystal's structure and ground state.", "In a crystal of molecules, the gap in r²SCAN+rVV10 was typically 35 to 45% narrower than by G₀W₀ in our tests."], "caution": "Some of these results are doubtful; see the notes after them.", "values": {"gap_slope_with_pressure_meV_per_GPa": -81.9, "gap_slope_with_log_volume_eV": 1.01, "least_direct_gap_slope_with_log_volume_eV": 0.95, "hydrostatic_bulk_modulus_GPa": 12.3}, "structure": {"cell": {"a": 8.239, "b": 8.444, "c": 10.626, "alpha": 71.43, "beta": 80.55, "gamma": 66.27}, "sites": [["C", "2i", 0.0075, 0.3039, 0.166], ["C", "2i", 0.0308, 0.6093, 0.1884], ["C", "2i", 0.0736, 0.7557, 0.2], ["C", "2i", 0.1321, 0.3778, 0.8439], ["C", "2i", 0.1377, 0.5339, 0.854], ["C", "2i", 0.1243, 0.8456, 0.4315], ["C", "2i", 0.1691, 0.2959, 0.1966], ["C", "2i", 0.181, 0.4503, 0.209], ["C", "2i", 0.2255, 0.5112, 0.4939], ["C", "2i", 0.2538, 0.6737, 0.3998], ["C", "2i", 0.2617, 0.6752, 0.2507], ["C", "2i", 0.3239, 0.3493, 0.4774], ["C", "2i", 0.3406, 0.4794, 0.2353], ["C", "2i", 0.3637, 0.8286, 0.0174], ["C", "2i", 0.366, 0.79, 0.1648], ["C", "2i", 0.4484, 0.3422, 0.3574], ["C", "2i", 0.4476, 0.8472, 0.6561], ["H", "2i", -0.0064, 0.1856, 0.1566], ["H", "2i", -0.0133, 0.8653, 0.4232], ["H", "2i", 0.1268, 0.5301, 0.5746], ["H", "2i", 0.1472, 0.9648, 0.3674], ["H", "2i", 0.1401, 0.8355, 0.5342], ["H", "2i", 0.248, 0.2536, 0.8583], ["H", "2i", 0.242, 0.9445, 0.9824], ["H", "2i", 0.2823, 0.1699, 0.2085], ["H", "2i", 0.3128, 0.2266, 0.5448], ["H", "2i", 0.3583, 0.718, -0.0115], ["H", "2i", 0.3884, 0.6624, 0.4119], ["H", "2i", 0.3623, 0.926, 0.5716], ["H", "2i", 0.3623, 0.8472, 0.7464], ["H", "2i", 0.4309, 0.474, 0.1477], ["H", "2i", 0.4766, 0.8633, 0.9683], ["H", "2i", 0.467, 0.0818, 0.3444], ["H", "2i", 0.4539, 0.603, 0.6349], ["O", "2i", 0.0216, 0.085, 0.8266], ["O", "2i", 0.4418, 0.8518, 0.2139], ["F", "2i", 0.2917, 0.5298, 0.8869]], "relaxed_in": "r²SCAN+rVV10", "starting_structure": "a measured one from the Crystallography Open Database"}, "ground_state": {"method": "r²SCAN+rVV10", "program": "dft", "energy_above_hull_meV_per_atom": 188, "band_gap_eV": 2.74, "magnetic_order": "none"}, "notes_on_the_results": {"notes": ["With 2% less and more volume (steps of 0.02 in ln V), and the shape and atoms relaxed, the pressure changes by +0.27 and −0.22 GPa, which is a bulk modulus of 12.3 GPa. Each 1% of volume changes a by 0.24%, b by 0.15% and c by 0.51%, and the angles too.", "The r²SCAN+rVV10 gap changes by −19 meV when squeezed and by +21 meV when stretched, so dE/d ln V is 1.01 eV and dE/dP is −81.9 meV per GPa.", "The least direct gap changes by −18 meV when squeezed and by +20 meV when stretched, so its dE/d ln V is 0.95 eV and its dE/dP is −76.6 meV per GPa.", "A slope of under 1 eV in the volume is within the method's error, so even its sign is unsure.", "The remaining notes are on the crystal's structure and ground state.", "Its volume ends 7% smaller than in the measured structure from which it began. The calculation leaves out thermal and zero-point expansion."]}, "run_times": {"this_property": ["r²SCAN+rVV10 relaxation in a fixed cell, 9 runs (74 atoms, 75 k-points): from 57 s to 3.3 min (both of those: 10 steps) on 16 vCPUs, summing to 19 min.", "r²SCAN+rVV10 single point with band energies, 3 runs (74 atoms, 18 k-points, bands at 22 k-points): 9 to 19 s each on 16 vCPUs, summing to 44 s.", "Together these used 5.4 vCPU-hours."]}}